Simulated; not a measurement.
{"formula": "Cs2NaScF6", "space_group": "Fm-3m", "property": "elastic stiffness", "method": {"name": "r²SCAN, from the stresses under strains of about 1% with the atoms relaxed, at 0 K", "program": "dft", "known_error": "In our tests of r²SCAN on semiconductors and insulators without moments, the bulk modulus was typically 6% from the measured one (167 crystals), and the shear modulus 4%, mostly too high (57)."}, "notes": ["The constants are the independent ones, in Voigt's notation.", "The first three moduli are a polycrystal's, as Hill's means of Reuss's and Voigt's bounds, and they give the sound speeds and the Debye temperature. The hydrostatic bulk modulus is a single crystal's, in the limit of zero pressure. The minimum conductivity is Cahill's estimate of what vibrations alone would carry in the same solid fully disordered, at high temperature, and isn't the crystal's.", "An elastically stable crystal can still have unstable vibrations.", "The remaining notes are on the crystal's structure and ground state.", "The gap of a halide in r²SCAN is typically 25 to 35% too narrow, by our tests."], "structure": {"cell": {"a": 8.823}, "sites": [["Cs", "8c", 0.25, 0.25, 0.25], ["Na", "4a", 0, 0, 0], ["Sc", "4b", 0.5, 0.5, 0.5], ["F", "24e", 0.2697, 0, 0]], "relaxed_in": "r²SCAN", "starting_structure": "a calculated one from the Materials Project"}, "values": {"bulk_modulus_GPa": 41.0, "shear_modulus_GPa": 21.6, "young_modulus_GPa": 55.2, "poisson_ratio": 0.28, "elastically_stable": true, "elastic_constants_GPa": {"C11": 63.7, "C12": 29.6, "C44": 25.4}, "density_g_per_cm3": 4.33, "hydrostatic_bulk_modulus_GPa": 41.0, "bulk_modulus_bounds_GPa": [41.0, 41.0], "shear_modulus_bounds_GPa": [21.2, 22.1], "universal_anisotropy_index": 0.19, "bulk_over_shear_modulus": 1.89, "young_moduli_along_x_y_z_GPa": [44.9, 44.9, 44.9], "linear_compressibilities_along_x_y_z_per_TPa": [8.14, 8.14, 8.14], "longitudinal_sound_speed_km_per_s": 4.02, "transverse_sound_speed_km_per_s": 2.24, "mean_sound_speed_km_per_s": 2.49, "debye_temperature_K": 287, "minimum_lattice_thermal_conductivity_W_per_m_K": 0.71}, "ground_state": {"method": "r²SCAN", "program": "dft", "energy_above_hull_meV_per_atom": 0, "magnetic_order": "none"}, "run_times": {"this_property": ["r²SCAN relaxation in a fixed cell for the elastic constants, 3 runs (10 atoms, 5×5×5 k-mesh): from 5 s (1 step) to 14 s (3 steps) on 4 vCPUs (AMD EPYC), summing to 33 s."]}}